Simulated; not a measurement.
{"formula": "C8H16Ba2O14", "space_group": "P-1", "property": "dielectric response", "method": {"name": "r²SCAN perturbation theory for the field, and r²SCAN+rVV10 finite displacements for the vibrations, at 0 K", "program": "dft"}, "notes": ["Harmonic stretches of bonds to H lie several per cent above the real ones.", "Any group that turns in the real crystal, and would add to the static permittivity, is held here in one orientation.", "The indices and the reflectance, at normal incidence, hold well below the gap and above the vibrations, and the polarisability is by Clausius and Mossotti's relation. A single permittivity is a mean over directions, and the single index and the reflectance follow from the mean electronic permittivity. The principal indices are listed lowest first, and the birefringence is their spread.", "Tensors have x along a and y in the plane of a and b, and a Born tensor is that of the atom at its site's listed position, with a row for each direction of the field. An element's sites are numbered in the structure's order.", "The listed frequencies are harmonic, at Γ and transverse, with each degenerate set given once. Stability away from Γ wasn't calculated.", "The remaining notes are on the crystal's structure and ground state.", "The gap in r²SCAN+rVV10 is typically 20 to 30% too narrow, by our tests."], "structure": {"cell": {"a": 6.256, "b": 7.873, "c": 8.888, "alpha": 104.29, "beta": 103.46, "gamma": 106.18}, "sites": [["Ba", "2i", 0.1492, 0.2654, 0.4223], ["H", "2i", 0.1867, 0.7239, 0.9758], ["H", "2i", 0.1842, 0.145, 0.8334], ["H", "2i", 0.2215, 0.3791, 0.0557], ["H", "2i", 0.2353, 0.0638, 0.9746], ["H", "2i", 0.2734, 0.8965, 0.4221], ["H", "2i", 0.3704, 0.0398, 0.6004], ["H", "2i", 0.3884, 0.0173, 0.2026], ["H", "2i", 0.4497, 0.7764, 0.7615], ["C", "2i", 0.1107, 0.5715, 0.9376], ["C", "2i", 0.1605, 0.4967, 0.081], ["C", "2i", 0.1678, 0.4879, 0.7864], ["C", "2i", 0.3185, 0.6394, 0.2459], ["O", "2i", 0.1648, 0.027, 0.856], ["O", "2i", 0.1736, 0.5782, 0.6853], ["O", "2i", 0.1979, 0.334, 0.7606], ["O", "2i", 0.2232, 0.9589, 0.51], ["O", "2i", 0.3718, 0.8117, 0.2611], ["O", "2i", 0.3857, 0.1403, 0.2016], ["O", "2i", 0.3797, 0.5809, 0.3624]], "relaxed_in": "r²SCAN+rVV10", "starting_structure": "a measured one from the Crystallography Open Database"}, "values": {"static_permittivity": 5.09, "electronic_permittivity": 2.53, "ionic_permittivity": 2.56, "refractive_index": 1.59, "principal_refractive_indices": [1.536, 1.601, 1.633], "birefringence": 0.098, "reflectance_below_the_gap": 0.052, "electronic_polarisability_Å3_per_formula_unit": 31.1, "static_permittivity_tensor": [[5.21, 0.16, -0.11], [0.16, 5.34, -0.12], [-0.11, -0.12, 4.73]], "electronic_permittivity_tensor": [[2.36, -0.03, 0.01], [-0.03, 2.62, -0.05], [0.01, -0.05, 2.6]], "born_charges_e": [{"site": "Ba", "mean": 2.64, "tensor": [[2.46, -0.02, -0.03], [-0.05, 2.73, -0.1], [0.08, -0.12, 2.72]]}, {"site": "H1", "mean": 0.04, "tensor": [[0.04, -0.04, 0.05], [-0.03, -0.03, -0.02], [-0.03, 0.04, 0.1]]}, {"site": "H2", "mean": 0.61, "tensor": [[0.4, -0.19, 0.01], [-0.11, 1.07, -0.25], [0, -0.19, 0.34]]}, {"site": "H3", "mean": 0.02, "tensor": [[-0.02, 0.04, -0.03], [0.05, 0.03, -0.03], [0, 0.07, 0.06]]}, {"site": "H4", "mean": 0.55, "tensor": [[0.38, -0.03, 0.12], [-0.03, 0.35, -0.1], [0.09, -0.13, 0.93]]}, {"site": "H5", "mean": 0.56, "tensor": [[0.55, -0.1, -0.36], [-0.24, 0.39, 0.33], [-0.36, 0.15, 0.75]]}, {"site": "H6", "mean": 0.68, "tensor": [[0.6, 0.23, 0.38], [0.33, 0.65, 0.47], [0.37, 0.3, 0.79]]}, {"site": "H7", "mean": 0.6, "tensor": [[0.3, -0.07, -0.01], [-0.08, 1.09, -0.06], [0.01, -0.09, 0.39]]}, {"site": "H8", "mean": 0.58, "tensor": [[0.61, 0.35, 0.12], [0.44, 0.8, 0.17], [0.05, 0.06, 0.33]]}, {"site": "C1", "mean": -0.09, "tensor": [[-0.13, 0.05, 0.21], [0.04, 0.07, 0.06], [0.48, -0.09, -0.21]]}, {"site": "C2", "mean": -0.08, "tensor": [[0.11, -0.05, -0.15], [-0.07, -0.04, -0.08], [-0.28, -0.37, -0.29]]}, {"site": "C3", "mean": 1.61, "tensor": [[0.96, -0.67, -0.85], [-0.52, 2.27, -0.7], [-0.73, -0.47, 1.59]]}, {"site": "C4", "mean": 1.68, "tensor": [[0.51, -0.17, 0.75], [-0.31, 2.62, -0.35], [0.47, 0.03, 1.93]]}, {"site": "O1", "mean": -1.13, "tensor": [[-0.87, 0.09, -0.09], [0.02, -1.25, 0.04], [-0.1, 0.07, -1.26]]}, {"site": "O2", "mean": -1.54, "tensor": [[-1.06, 0.11, 0.14], [0.03, -1.97, 0.83], [0.14, 0.52, -1.6]]}, {"site": "O3", "mean": -1.34, "tensor": [[-1.01, 0.59, 0.4], [0.64, -1.89, -0.07], [0.22, 0.11, -1.13]]}, {"site": "O4", "mean": -1.23, "tensor": [[-1.07, -0.08, 0], [-0.11, -1.37, -0.36], [-0.01, -0.14, -1.25]]}, {"site": "O5", "mean": -1.54, "tensor": [[-0.86, -0.01, -0.13], [0.04, -2.48, -0.56], [-0.09, -0.24, -1.28]]}, {"site": "O6", "mean": -1.14, "tensor": [[-0.94, -0.1, 0.05], [-0.18, -1.31, -0.07], [0.07, 0.03, -1.16]]}, {"site": "O7", "mean": -1.48, "tensor": [[-0.99, 0.06, -0.57], [0.14, -1.71, 0.87], [-0.39, 0.46, -1.74]]}], "infrared_active_frequencies_cm-1": [79, 95, 99, 106, 118, 131, 140, 148, 158, 181, 192, 207, 220, 238, 247, 263, 268, 285, 393, 408, 503, 548, 572, 615, 632, 652, 677, 711, 728, 741, 782, 806, 845, 878, 920, 1000, 1014, 1056, 1121, 1226, 1247, 1314, 1406, 1413, 1560, 1573, 1610, 1632, 1697, 3084, 3099, 3280, 3442, 3451, 3469, 3550, 3577], "permittivity_that_each_adds": [0.1, 0.05, 0.53, 0.19, 0.04, 0.12, 0.08, 0.11, 0.12, 0.02, 0.06, 0.25, 0.14, 0.05, 0.05, 0.03, 0.03, 0.0, 0.02, 0.01, 0.03, 0.06, 0.02, 0.03, 0.05, 0.04, 0.01, 0.03, 0.02, 0.0, 0.01, 0.0, 0.01, 0.01, 0.01, 0.0, 0.0, 0.0, 0.0, 0.0, 0.0, 0.0, 0.03, 0.02, 0.05, 0.03, 0.01, 0.0, 0.0, 0.0, 0.0, 0.01, 0.01, 0.01, 0.01, 0.01, 0.01], "other_optical_frequencies_cm-1": [62, 72, 86, 91, 93, 100, 117, 125, 146, 156, 182, 187, 195, 213, 231, 246, 254, 262, 265, 279, 346, 408, 489, 512, 542, 596, 610, 632, 676, 696, 733, 746, 759, 792, 811, 857, 875, 907, 995, 1016, 1098, 1157, 1196, 1269, 1335, 1399, 1451, 1562, 1600, 1634, 1685, 1702, 3090, 3094, 3267, 3434, 3451, 3467, 3543, 3572], "highest_polar_longitudinal_frequency_cm-1": 3599}, "ground_state": {"method": "r²SCAN+rVV10", "program": "dft", "energy_above_hull_meV_per_atom": 88, "magnetic_order": "none"}, "notes_on_the_results": {"notes": ["Of the 2.56 that the ions add to the mean permittivity, 0.53 comes from the vibration at 99 cm⁻¹ (kinetic energy 57% O, 31% Ba and 11% C) and 0.25 from that at 207 cm⁻¹ (81% O and 10% Ba). The polar vibrations' mean frequency, weighted by what each adds and taken over inverse squares, is 147 cm⁻¹. That leaves out those under 95 cm⁻¹, which together add only 0.10.", "The lowest optical vibration's kinetic energy is 64% O and 24% Ba, and the highest one's 94% H.", "The structure's symmetry forbids piezoelectricity."], "on_the_method": {"known_error": "In our tests against measurements, in r²SCAN, electronic permittivities of main-group and closed-shell compounds were typically 4% too high (65 crystals), and static ones under 20 were 4% off (85, mostly measured at room temperature), but no tested crystal was molecular or hydrogen-bonded."}}, "run_times": {"this_property": ["r²SCAN+rVV10 finite-difference Γ-point phonons with their ground state (40 atoms, 36 k-points): 21 min on 16 vCPUs (Intel Xeon).", "r²SCAN DFPT permittivity and Born charges with their ground state (40 atoms, 36 k-points, further k-points of its own for the field's response): 32 s on 16 vCPUs (Intel Xeon).", "Together these used 5.7 vCPU-hours."]}}